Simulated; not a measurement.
{"formula": "Y2PdIn", "space_group": "P4/mmm", "property": "electric field gradients and quadrupole couplings", "method": {"name": "r²SCAN", "program": "our DFT code", "known_error": "In our tests on 74 crystals, 83 quadrupole couplings of various elements lay typically 10% from the measured ones, and within 25% four times in five, though small ones can be far off."}, "notes": ["The gradients are for atoms at rest. Vzz is the tensor's principal value of largest size. A coupling is the size of eQVzz/h, for the isotope's tabulated quadrupole moment Q (Stone, IAEA, INDC(NDS)-0833, 2021).", "Spin–orbit coupling is left out, which can move the gradients at and beside In. In our tests it moved some heavy elements' by next to nothing, and Bi's in Bi₂Se₃ by over half.", "The gradient at Pd is what is left of large parts that cancel. In our repeats of gradients over 0.3 × 10²¹ V/m² that passed our other checks, our DFT code's and VASP's sizes differed by over a quarter at 3 of 36 sites of Pd and 12 of 55 of Pt."], "caution": "Some of these results are doubtful; see the notes after them.", "values": {"sites": {"Y": {"Vzz_1e21_V_per_m2": 1.2, "asymmetry": 0.0}, "Pd": {"Vzz_1e21_V_per_m2": 2.46, "asymmetry": 0.0, "isotope": "105Pd", "quadrupole_coupling_size_MHz": 39.2, "highest_NQR_line_MHz": 11.8}, "In": {"Vzz_1e21_V_per_m2": 0.79, "asymmetry": 0.0, "Vzz_axis": "along c", "isotope": "115In", "quadrupole_coupling_size_MHz": 14.7, "highest_NQR_line_MHz": 2.45}}}, "structure": {"cell": {"a": 5.104, "c": 3.699}, "sites": [["Y", "2e", 0, 0.5, 0.5], ["Pd", "1a", 0, 0, 0], ["In", "1c", 0.5, 0.5, 0]], "relaxed_in": "r²SCAN", "starting_structure": "a calculated one from the Alexandria database"}, "ground_state": {"method": "r²SCAN", "program": "our DFT code", "energy_above_hull_meV_per_atom": 105, "magnetic_order": "none"}, "notes_on_the_results": {"notes": ["By Löwdin's projections, In's p orbital along the axis of Vzz holds 0.79 electrons, and the two across it 0.92 each on average. These counts move charge from anions to cations, so they compare only between sites with like neighbours, and to about 0.03 electron. In our tests an imbalance of under 0.2 electron followed the gradient poorly.", "At Y and Pd, a coarser mesh of k-points may change the gradient by up to a quarter, or by 0.04 × 10²¹ V/m² where it is small.", "The remaining notes are on the crystal's structure and ground state.", "Another structure of this formula, one from Alexandria in space group P4/mmm too but with its atoms arranged differently, lies 64 meV per atom below the crystal."]}, "run_times": {"this_property": ["Our DFT code, r²SCAN single point with electric field gradients (4 atoms, 10,240 k-points): 20 s on 16 vCPUs (Intel Xeon).", "Our DFT code, r²SCAN single point with electric field gradients (4 atoms, 3,840 k-points): 36 s on 4 vCPUs (Intel Xeon).", "Our DFT code, r²SCAN single point (4 atoms, 2,106 k-points): 25 s on 4 vCPUs (Intel Xeon).", "Together these used 9.4 vCPU-minutes."]}}